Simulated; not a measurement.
{"formula": "MgInAlTe4", "space_group": "I-4", "property": "second-order optical susceptibility", "method": {"name": "r²SCAN perturbation theory to third order, for the electrons at low frequency with the ions held, on the structure from r²SCAN+rVV10", "program": "The DFT code, with our own scripts for the figures over directions", "known_error": "In our tests on 17 crystals with gaps over 1.5 eV in r²SCAN, a main entry was typically 15% from the one measured with infrared light and at worst 3 times it, in NaNO₂, and small entries were far rougher."}, "notes": ["The response has local fields but no excitons, and keeps r²SCAN's own gap, which is about 1.8 eV on its k-mesh, though a mesh can miss the band edges.", "d is half of χ⁽²⁾, in Voigt's notation with x, y and z along a, b and c. Symmetry, and Kleinman's at low frequency, gives the entries that aren't listed, and all change sign in the inverted crystal.", "A powder's d is Kurtz and Perry's root mean square over orientations, which ignores phase matching. The largest d is a size, without its sign.", "The values leave out spin–orbit coupling.", "The remaining notes are on the crystal's structure and ground state.", "The gap in r²SCAN+rVV10 is typically 20 to 30% too narrow, by our tests.", "With spin–orbit coupling a gap in r²SCAN+rVV10 is usually too narrow, so it needn't be nearer the real one than the gap without."], "structure": {"cell": {"a": 6.198, "c": 12.212}, "sites": [["Mg", "2a", 0, 0, 0], ["In", "2c", 0, 0.5, 0.25], ["Al", "2b", 0, 0, 0.5], ["Te", "8g", 0.2144, 0.2608, 0.6303]], "relaxed_in": "r²SCAN+rVV10", "starting_structure": "a calculated one, made by putting other elements into a structure from the Materials Project or the Crystallography Open Database and relaxing it with the learned potential PET-OMat"}, "values": {"powder_d_pm_per_V": 44.0, "largest_d_with_pump_and_harmonic_polarised_alike_pm_per_V": 60.1, "light_polarised_for_that_d": "at θ = 55° from z and φ = −35° from x", "d_pm_per_V": {"d14": 49.2, "d31": -17.0}, "refractive_indices_for_light_polarised": {"across c": 2.655, "along c": 2.671}, "miller_ratio_pm_per_V": 0.196}, "ground_state": {"method": "r²SCAN+rVV10", "program": "dft", "energy_above_hull_meV_per_atom": 0, "magnetic_order": "none"}, "notes_on_the_results": {"notes": ["Miller's ratio is the powder's d over the cube of the mean linear susceptibility. The run bounds its own numerical error at 0.03 pm/V in an entry of d."]}, "run_times": {"this_property": ["r²SCAN DFPT Raman tensors and χ⁽²⁾ with their ground state (7 atoms, 4×4×4 k-mesh, 6×6×6 k-mesh for the density and further k-points of its own for the field's response): 2.2 min on 16 vCPUs (Intel Xeon)."]}}